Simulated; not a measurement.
{"formula": "CaNb2O6", "space_group": "Pbcn", "property": "core-level binding energy in X-ray photoemission", "of": {"line": "O 1s"}, "method": {"name": "HSE06 without the valence electrons' spin–orbit coupling, with a core electron taken out of one atom in a supercell of 144 atoms, and the valence electrons relaxed (ΔSCF)", "program": "dft", "known_error": "In our tests without moments, this calculation in HSE06 missed 25 measured lines of B to Ti by 0.45 eV on average, mostly on the low side."}, "notes": ["The hole leaves the supercell charged. The DFT code adds 0.37 eV for its periodic images, with the electrons' permittivity of 4.2 to 4.7 that it gives in r²SCAN.", "Counted from the valence band's top, an energy tells as much of that top as of the atom's charge, and a spectrum that is counted from the Fermi level would lie higher.", "The sites of O are numbered as the structure lists them, and a value without a site is the mean over its atoms.", "The energies are the calculation's own, with no measured line to set their scale. In the supercell, the DFT code's search for a lower state of the electrons was off. Satellites, vibrations and surfaces are left out.", "The remaining notes are on the crystal's structure and ground state.", "In a wide-gap oxide of Ti, V, Nb, Ta, Mo or W, the gap in r²SCAN is typically 0 to 15% below the measured edge of absorption, by our tests."], "structure": {"cell": {"a": 15.001, "b": 5.784, "c": 5.218}, "sites": [["Ca", "4c", 0, 0.2221, 0.25], ["Nb", "8d", 0.1651, 0.3138, 0.7009], ["O", "8d", 0.0884, 0.0986, 0.5954], ["O", "8d", 0.0997, 0.4304, 0.9916], ["O", "8d", 0.243, 0.3599, 0.3766]], "relaxed_in": "r²SCAN", "starting_structure": "a measured one from the Crystallography Open Database"}, "values": {"binding_energy_from_the_valence_band_top_eV": 526.2, "binding_energy_from_the_valence_band_top_by_site_eV": {"O1": 526.11, "O2": 526.19, "O3": 526.31}, "counted_from": "the valence band's top"}, "ground_state": {"method": "r²SCAN", "program": "dft", "energy_above_hull_meV_per_atom": 0, "magnetic_order": "none"}, "notes_on_the_results": {"notes": ["The same calculation in plain r²SCAN gives a mean of 527.60 eV. Part of that difference is the core's own, and alike in all of the element's crystals."]}, "run_times": {"this_property": ["HSE06 single point (36 atoms, 16 k-points): 99 s on 16 vCPUs (AMD EPYC).", "r²SCAN DFPT permittivity and Born charges with their ground state (36 atoms, 24 k-points, 96-point k-mesh for the field's response in a reduced basis): 5.3 min on 16 vCPUs (AMD EPYC).", "pydefect, image-charge correction: 1 s on 4 vCPUs (AMD EPYC).", "HSE06 ΔSCF core-level binding energy from a ground state and a spin-polarised core-hole run, 3 runs (144 atoms, 4 k-points): 1.9 to 2.1 h each on 32 vCPUs (Intel Xeon), summing to 6.0 h.", "r²SCAN single point (36 atoms, 16 k-points): 20 s on 4 vCPUs (Intel Xeon).", "r²SCAN ΔSCF core-level binding energy from a ground state and a spin-polarised core-hole run, 3 runs (144 atoms, 4 k-points): 2.2 to 2.5 min each on 16 vCPUs (AMD EPYC), summing to 6.8 min.", "Together these used 195 vCPU-hours."]}}